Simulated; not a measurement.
{"material": "amorphous Hf₈₅Al₁₅ oxide", "nominal_atomic_percent": {"Al": 5.13, "Hf": 29.06, "O": 65.81}, "how_its_cells_were_made": "The learned potential PET-MAD-S 1.6 cooled 6 melts of about 100 atoms (starting temperature 4300 to 4500 K) at 94 to 280 K/ps, with its pressure corrected to DFT's, to 45% of their starting temperature, and then to 300 K in a few ps. VASP, in r²SCAN+rVV10 without spin, then relaxed each glass's atoms and volume at 0 K. Springs kept the hot anions from pairing. So fast a quench leaves more disorder than a real glass has, and the composition may really crystallise or unmix.", "cells": 6, "density": {"method": "The volume that VASP's r²SCAN+rVV10 gave after the learned potential's quench.", "known_error": "It was 4% from the measured density (root mean square) in 45 oxide glasses and dense films.", "g_per_cm3": 8.78}, "thermal_conductivity": {"method": "Calculated by the harmonic theory of Allen and Feldman, in r²SCAN+rVV10 without spin, by our plane-wave PAW DFT code. That relaxed each cell's atoms again at its volume, to 0.003 eV/Å, and found its force constants by perturbation theory, at 500 eV and Γ. They were interpolated to 4×4×4 wavevectors, with the long-ranged forces of the Born charges. A mode's diffusivity sums its couplings to the others by the heat flux, and we gave that sum's delta function a Gaussian's standard deviation of 1.2 meV, which is four spacings of the lower half of the modes. The modes have Bose–Einstein statistics, and the structure is frozen at every temperature. Anharmonicity, the long free paths of sound waves, any electrons' heat and a film's interfaces are left out.", "known_error": "It usually reads low, and it failed its check on films. For about 55 bulk oxide glasses at room temperature, it gave a median 0.8 of the measured value, and 0.65 to 1.1 for eight in ten. About a quarter of those were measured as diffusivities, which we multiplied by our own heat capacities. For 19 oxide and nitride films the median was 0.8 too, but that range was 0.5 to 1.6, and it predicted the changes between one laboratory's films no better than assuming none. In–Zn and In–Ga–Zn oxides read 0.45 to 0.75, and no oxide of Hf or Zr could be checked. Other temperatures are nearly unchecked, and the cold values can be much lower still, as Si₃N₄'s was at 100 K.", "numerical_tests": "In tests on three to fourteen oxide cells each, other k-points, a higher cutoff or HSE06 moved the value at 300 K by under 2%. Twice the atoms moved Al₂O₃'s by 2%, and SiO₂'s by −1 ± 8%. VASP's force constants, with our own sum, agreed within 3% in two cells.", "cautions": ["Some of these results are doubtful; see the notes after them."], "at_300_k_w_per_m_k": 0.83, "its_standard_error_over_the_cells": 0.02, "by_cell_at_300_k_w_per_m_k": {"1": 0.863, "2": 0.773, "3": 0.862, "4": 0.787, "5": 0.826, "6": 0.871}, "thermal_diffusivity_at_300_k_mm2_per_s": 0.326, "by_temperature_w_per_m_k": {"100 K": 0.39, "150 K": 0.546, "200 K": 0.67, "250 K": 0.763, "300 K": 0.83, "400 K": 0.916, "500 K": 0.965, "600 K": 0.994}, "notes_on_the_results": {"cautions": ["In cell 2, the Bragg reflections are near or over our limit for a glass, so there may be some crystalline order."]}}, "minimum_thermal_conductivity": {"method": "Cahill and Pohl's formula, for comparison, with the speeds of sound from Voigt's averages of VASP's r²SCAN+rVV10 elastic constants. For those a learned potential proposed how the ions follow a strain.", "known_error": "For about 75 oxides and nitrides, the value at 300 K was a median 1.0 times the measured one, and 0.7 to 1.6 for eight in ten. Such cells' Young's moduli average about a fifth under the measured ones, so the speeds are probably a tenth low.", "longitudinal_and_transverse_speeds_km_per_s": [5.01, 2.63], "at_300_k_w_per_m_k": 0.97, "at_high_temperature_w_per_m_k": 1.1}, "thermodynamics": {"method": "Our harmonic sums over the same r²SCAN+rVV10 modes of our DFT code, at constant volume.", "known_error": "They weren't checked against measurements. They leave out anharmonicity, expansion, the glass transition and the configurational entropy.", "heat_capacity_j_per_g_k": {"100 K": 0.118, "150 K": 0.177, "200 K": 0.225, "250 K": 0.262, "300 K": 0.29, "400 K": 0.325, "500 K": 0.345, "600 K": 0.358}, "vibrational_entropy_at_300_k_j_per_k_and_mole_of_atoms": 19.4, "zero_point_energy_mev_per_atom": 70.6}, "vibrations": {"method": "Our sums over the same harmonic r²SCAN+rVV10 modes and Allen–Feldman diffusivities of our DFT code, with the cells pooled. A participation ratio is 1 where all atoms share a mode's energy equally.", "known_error": "They weren't checked against measurements. In four cells of various glasses, VASP's wavenumbers agreed within about 5 cm⁻¹ (root mean square). So small a cell describes the lowest band poorly, and overstates a localised mode's participation ratio.", "columns": ["per cent of the modes", "their mean diffusivity in mm²/s", "per cent of the conductivity at 300 K", "their mean participation ratio at Γ", "per cent of the infrared intensity at Γ, by the Born charges of every cell"], "by_wavenumber_per_cm": {"0 to 50": [1.6, 0.832, 5.5, 0.17, 0.2], "50 to 100": [7.6, 0.461, 14.3, 0.22, 0.7], "100 to 150": [9.8, 0.371, 14.6, 0.24, 1.1], "150 to 200": [8.5, 0.316, 10.4, 0.3, 2.8], "200 to 250": [7.5, 0.244, 6.8, 0.36, 5.7], "250 to 300": [6.6, 0.26, 6.1, 0.34, 10.4], "300 to 350": [6.7, 0.295, 6.7, 0.34, 12.7], "350 to 400": [6.7, 0.303, 6.5, 0.35, 12.9], "400 to 450": [6.9, 0.32, 6.5, 0.35, 11.1], "450 to 500": [6.9, 0.311, 5.8, 0.34, 10.2], "500 to 550": [7.2, 0.289, 5.2, 0.32, 10.2], "550 to 600": [5.7, 0.286, 3.7, 0.31, 7.5], "600 to 650": [4.6, 0.272, 2.5, 0.28, 4.4], "650 to 700": [3.7, 0.307, 2.1, 0.28, 3.3], "700 to 750": [3.6, 0.289, 1.7, 0.25, 2.4], "750 to 800": [3.6, 0.213, 1.1, 0.19, 2.3], "800 to 850": [1.8, 0.125, 0.3, 0.11, 1.1], "850 to 900": [0.9, 0.05, 0.0, 0.05, 0.9], "900 to 950": [0.2, 0.055, 0.0, 0.04, 0.2], "1000 to 1050": [0.1, 0.032, 0.0, 0.02, 0.2]}}, "dielectric_response": {"method": "Perturbation theory in r²SCAN+rVV10 by our DFT code, on a shifted 2×2×2 mesh, with the ions' part from the harmonic modes at Γ. One soft mode can dominate that part in a cell, so these are medians over every cell.", "known_error": "These weren't themselves checked against measurements. In 356 oxide cells both constants were a median 2% above those of a method in VASP, whose static constant erred by about 25% against measured oxides. That one was 1.6 to 1.8 times too high for five of nine films with much La or Zr, and only 0.4 to 0.6 of the four highest measured constants, those of Nb₂O₅, SrTa₂O₆, LaLuO₃ and a bismuth borate.", "electronic_dielectric_constant": 4.17, "static_dielectric_constant": 18.3, "mean_born_charges_e": {"Al": 3.02, "Hf": 4.93, "O": -2.4}}, "notes_on_the_results": {"remarks": ["1 of the 6 melts showed Bragg peaks at first, and ended amorphous only when cooled again, faster."]}, "run_times": ["r²SCAN+rVV10 relaxation, perturbation theory with a field and Allen–Feldman sums in our DFT code, 6 runs (97 to 102 atoms): 783 to 967 s each on 16 vCPUs (AMD EPYC)."]}